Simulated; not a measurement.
{"formula": "BaO", "space_group": "P6_3/mmc", "property": "Seebeck coefficient against doping and temperature", "of": {"carriers": "electrons"}, "method": {"name": "Boltzmann equation at a constant relaxation time, on r²SCAN's bands with spin–orbit coupling and without rVV10", "program": "The DFT code and BoltzTraP2 26.3.1", "known_error": "In our only tests with gaps over 1 eV in r²SCAN, on three oxides and TiCoSb, whose gaps reach 2.2 eV, it fell short of all 14 measured coefficients, typically by a third."}, "notes": ["BoltzTraP2 interpolated the bands from 128 k-points that symmetry leaves distinct, and misses further points near the edges by about 1 meV.", "Each mass is that of one parabolic band with as many electrons and the same conductivity or Seebeck coefficient.", "The values without an axis are for grains of all orientations side by side.", "While one sign of carrier conducts, the coefficient depends on how the relaxation time changes with energy, and not on its length. The second set of values has scattering in proportion to the density of states, which in doped crystals missed measurements by more, nearly always falling short, and sometimes had the wrong sign.", "Doping only moves the Fermi level in the static crystal's bands, which is crude at 10²¹ per cm³. Phonon drag and polarons are left out, and whether the crystal can be so doped or so heated isn't calculated.", "The remaining notes are on the crystal's structure and ground state.", "The gap in r²SCAN+rVV10 is typically 20 to 30% too narrow, by our tests."], "values": {"net_doping_per_cm3": [1e+18, 1e+19, 1e+20, 1e+21], "seebeck_coefficient_microvolt_per_K": {"300 K": [-386, -197, -73, -35], "600 K": [-496, -303, -152, -70], "900 K": [-583, -388, -217, -104]}, "seebeck_coefficient_with_scattering_by_density_of_states_microvolt_per_K": {"300 K": [-335, -153, -15, -16], "600 K": [-421, -227, -58, -26], "900 K": [-478, -282, -105, -35]}, "seebeck_coefficient_by_axis_microvolt_per_K": {"a": {"300 K": [-386, -198, -72, -34], "600 K": [-494, -301, -148, -70], "900 K": [-579, -384, -213, -104]}, "c": {"300 K": [-385, -196, -78, -36], "600 K": [-501, -309, -163, -71], "900 K": [-594, -399, -229, -103]}}, "conductivity_over_relaxation_time_1e18_per_ohm_m_s": {"300 K": [0.066, 0.65, 6.1, 48], "600 K": [0.062, 0.62, 5.8, 48], "900 K": [0.058, 0.58, 5.5, 47]}, "conductivity_over_relaxation_time_by_axis_1e18_per_ohm_m_s": {"a": {"300 K": [0.074, 0.74, 7.0, 51], "600 K": [0.071, 0.7, 6.5, 50], "900 K": [0.065, 0.64, 6.1, 50]}, "c": {"300 K": [0.048, 0.47, 4.4, 42], "600 K": [0.046, 0.46, 4.4, 42], "900 K": [0.045, 0.44, 4.4, 41]}}, "fermi_level_above_the_conduction_band_bottom_eV": {"300 K": [-0.05, 0.02, 0.17, 0.45], "600 K": [-0.16, -0.03, 0.14, 0.44], "900 K": [-0.3, -0.12, 0.09, 0.42]}, "conductivity_mass_in_electron_masses": {"300 K": [0.43, 0.43, 0.46, 0.59], "600 K": [0.45, 0.45, 0.48, 0.59], "900 K": [0.48, 0.49, 0.51, 0.6]}, "seebeck_mass_in_electron_masses": {"300 K": [0.43, 0.44, 0.54, 1.2], "600 K": [0.51, 0.52, 0.67, 1.2], "900 K": [0.67, 0.68, 0.8, 1.3]}, "highest_power_factor_over_relaxation_time_1e10_W_per_m_K2_s": {"300 K": 6.3, "600 K": 24, "900 K": 50}, "doping_at_that_power_factor_per_cm3": {"300 K": 4e+20, "600 K": 1e+21, "900 K": 1e+21}, "seebeck_coefficient_at_that_power_factor_microvolt_per_K": {"300 K": -53, "600 K": -70, "900 K": -104}, "with_a_coefficient_of_at_least_100_microvolt_per_K": {"highest_power_factor_over_relaxation_time_1e10_W_per_m_K2_s": {"300 K": 2.9, "600 K": 22}, "doping_at_that_power_factor_per_cm3": {"300 K": 3e+19, "600 K": 4e+20}, "seebeck_coefficient_at_that_power_factor_microvolt_per_K": {"300 K": -117, "600 K": -100}}, "gap_of_these_bands_eV": 2.51}, "structure": {"cell": {"a": 4.519, "c": 5.552}, "sites": [["Ba", "2c", "1/3", "2/3", 0.25], ["O", "2d", "1/3", "2/3", 0.75]], "relaxed_in": "r²SCAN+rVV10", "starting_structure": "a calculated one from the Materials Project"}, "ground_state": {"method": "r²SCAN+rVV10", "program": "dft", "energy_above_hull_meV_per_atom": 69, "magnetic_order": "none"}, "notes_on_the_results": {"notes": ["The bands have a gap of 2.51 eV, against a gap of 2.53 eV without spin–orbit coupling. Without spin–orbit coupling the ground state has a narrower gap, of 2.39 eV, but these bands' own was kept.", "Within 0.3 eV of their bottom, the conduction bands have minima at Γ (one valley) and at K (2 valleys, 0.20 eV higher). Valleys with a barrier of under 15 meV between them count as one.", "The highest power factor is sought among the dopings of 10¹⁷ to 10²¹ per cm³ that give the coefficient the carriers' own sign, and leave the Fermi level within 0.5 eV of the gap. At 600 and 900 K it is still rising at one of those limits. At 300 and 600 K its coefficient is under 100 μV/K in size, so the carriers' own conduction of heat would leave a poor thermoelectric.", "The remaining notes are on the crystal's structure and ground state.", "The crystal's relaxation began in space group P6_3mc with 4 atoms in the primitive cell, and ended within 0.03 Å of the higher symmetry of space group P6_3/mmc.", "The crystal lies 69 meV per atom above another structure of this formula, a measured one (COD 9008599) in space group Fm-3m."]}, "run_times": {"this_property": ["r²SCAN single point, 2 runs (4 atoms): 5 s (100 k-points) and 5 s (448 k-points) on 4 vCPUs (AMD EPYC).", "r²SCAN single point with band energies, 2 runs (4 atoms, 100 k-points): 6 s (bands at 6 k-points) and 7 s (bands at 72 k-points) on 4 vCPUs (AMD EPYC).", "r²SCAN+SOC single point with band energies, 3 runs (4 atoms, 100 k-points): from 9 s (bands at 23 k-points) to 17 s (bands at 89 k-points) on 4 vCPUs (AMD EPYC), summing to 36 s.", "BoltzTraP2, band interpolation and Boltzmann transport (4 atoms, 8 bands, 128 irreducible k-points): 6 s on 4 vCPUs (Intel Xeon).", "BoltzTraP2, band interpolation and search for valleys (4 atoms, 8 bands, 128 irreducible k-points): 3 s on 4 vCPUs (Intel Xeon).", "Together these used 4.5 vCPU-minutes."]}}